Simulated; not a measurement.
{"formula": "Hf2VPt9", "space_group": "P4/mmm", "property": "relaxed structure and formation energy", "method": {"name": "r²SCAN", "program": "our DFT code", "known_error": "On magnetic metals in our tests, it missed measured formation enthalpies by 0.08 eV per atom and volumes by 2% on average. Its competing phases and elements may have used any of our builds. Put on one zero, their energies agreed within 0.13 meV per atom in nine of ten, but about one magnetic run in fifty ended in another state."}, "notes": ["A learned potential took the relaxation's first steps, and DFT finished it. No distortion of lower symmetry was looked for, except any that an order of spins or orbitals brings, so the crystal may be unstable against one.", "The values with spin–orbit coupling rest on a further run, with no atom moved and the spins started along c. All the others leave it out. In our tests on six compounds, our DFT code and VASP differed by 0.01 eV per atom on average in the coupling's effect on the formation energy.", "The hull is built from a list of measured and predicted phases of these elements, in the same method. Most of those were relaxed by a learned potential and then loosely by DFT, which in a few left the potential's cell as it was.", "In our tests the cohesive energies of 22 transition metals missed by 0.4 eV per atom on average, and a compound carries its elements' errors in proportion.", "The states at the Fermi level are averaged over about 0.1 eV.", "A label such as Pt1 counts that element's sites, in the structure's order.", "The formation energy is relative to hcp Hf, bcc V and fcc Pt.", "Our list of phases has no other structure of this formula, so none was compared.", "r²SCAN can give a metal moments that are too large, or that the real one lacks, and can choose the wrong order."], "caution": "Some of these results are doubtful; see the notes after them.", "structure": {"cell": {"a": 3.977, "c": 11.913}, "sites": [["Hf", "2g", 0, 0, 0.3294], ["V", "1a", 0, 0, 0], ["Pt", "1c", 0.5, 0.5, 0], ["Pt", "2e", 0, 0.5, 0.5], ["Pt", "2h", 0.5, 0.5, 0.3316], ["Pt", "4i", 0, 0.5, 0.1625]], "relaxed_in": "r²SCAN", "before_relaxation": {"source": "a calculated one from the Alexandria database", "space_group": "P4/mmm", "cell": {"a": 3.995, "c": 12.004}, "sites": [["Hf", "2g", 0, 0, 0.3298], ["V", "1a", 0, 0, 0], ["Pt", "1c", 0.5, 0.5, 0], ["Pt", "2e", 0, 0.5, 0.5], ["Pt", "2h", 0.5, 0.5, 0.3311], ["Pt", "4i", 0, 0.5, 0.1616]]}}, "values": {"formation_energy_eV_per_atom": -0.93, "energy_above_hull_meV_per_atom": 12, "cohesive_energy_eV_per_atom": 6.64, "band_gap_eV": 0.0, "states_at_fermi_level_per_eV_per_atom": 0.36, "unenhanced_sommerfeld_coefficient_mJ_per_K2_per_mol_of_atoms": 0.86, "density_g_per_cm3": 19.07, "volume_Å3_per_atom": 15.7, "magnetic_order": "ferromagnetic", "kind_of_order_is_decided_in_this_method": false, "net_moment_μB_per_formula_unit": 1.66, "formation_energy_with_spin_orbit_eV_per_atom": -0.906, "band_gap_with_spin_orbit_eV": 0.0, "states_at_fermi_level_with_spin_orbit_per_eV_per_atom": 0.37, "dimensions_of_bonding": 3, "is_polar": false, "nearest_neighbours_Å": {"Pt–Pt": 2.77, "V–Pt": 2.77, "Hf–Pt": 2.81}, "neighbours": {"Hf": "12 Pt (8 at 2.81 and 4 at 2.84 Å) [cuboctahedron]", "V": "12 Pt (8 at 2.77 and 4 at 2.81 Å) [cuboctahedron]", "Pt1": "8 Pt at 2.77 Å and 4 V at 2.81 Å [cuboctahedron]", "Pt2": "8 Pt (4 at 2.81 and 4 at 2.82 Å) and 4 Hf at 2.84 Å [cuboctahedron]", "Pt3": "4 Hf at 2.81 Å and 8 Pt (4 at 2.82 and 4 at 2.83 Å) [cuboctahedron]", "Pt4": "2 V at 2.77 Å, 8 Pt (2 at 2.77, 4 at 2.81 and 2 at 2.83 Å) and 2 Hf at 2.81 Å [cuboctahedron]"}, "shortest_distances_of_other_pairs_Å": {"Hf–V": 3.92, "Hf–Hf": 3.98, "V–V": 3.98}, "lowest_mixture_of_other_formulas": [{"formula": "HfPt3", "space_group": "P6_3/mmc", "share_of_atoms": 0.667, "formation_energy_eV_per_atom": -1.15, "structure_is_from": "the Materials Project"}, {"formula": "VPt3", "space_group": "Pm-3m", "share_of_atoms": 0.333, "formation_energy_eV_per_atom": -0.524, "structure_is_from": "the Materials Project"}], "energy_above_that_mixture_meV_per_atom": 12}, "notes_on_the_results": {"notes": ["The magnetic order is undecided, since the lowest states are too close to rank with confidence."]}, "run_times": {"relaxation_and_ground_state": ["The learned potential PET-OMat, first guess at the structure, which DFT may not use (12 atoms): 9 s on 4 vCPUs (AMD EPYC).", "Our DFT code, r²SCAN single point, 6 runs (12 atoms): from 13 s (243 k-points, light settings) to 24 s (256 k-points, spin-polarised, light settings) on 4 vCPUs (AMD EPYC), summing to 2.0 min.", "Our DFT code, r²SCAN single point, 9 runs (spin-polarised): from 15 s (24 atoms, 98 k-points, light settings) to 80 s (48 atoms, 64 k-points, light settings) on 16 vCPUs (AMD EPYC), summing to 4.8 min.", "Our DFT code, r²SCAN relaxation (12 atoms, 196 k-points, spin-polarised, 4 steps): 14 s on 16 vCPUs (AMD EPYC).", "Our DFT code, r²SCAN single point with band energies (12 atoms, 648 k-points, bands at 126 k-points, spin-polarised): 48 s on 16 vCPUs (AMD EPYC).", "Our DFT code, r²SCAN single point with density of states (12 atoms, 150 k-points, 1,200-point k-mesh for the density of states, spin-polarised): 24 s on 16 vCPUs (AMD EPYC).", "Our DFT code, r²SCAN+SOC single point with density of states (12 atoms, 150 k-points, 1,200-point k-mesh for the density of states): 74 s on 16 vCPUs (AMD EPYC).", "Together these used 2.1 vCPU-hours."]}}